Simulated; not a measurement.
{"formula": "C16H16O5", "space_group": "P2_1", "property": "orbital make-up of the electronic states", "method": {"name": "r²SCAN+rVV10, with Löwdin's projections of the states", "program": "our DFT code", "known_error": "In our tests on 61 crystals, our DFT code and VASP agreed within 0.05 eV on a centre and 1 point on a share nine times in ten, but another choice of orbitals often changes a share by 10 to 60% of itself, and typically moves a centre by 0.1 eV, or by 0.3 for an early metal's d and 0.7 for a metal's p."}, "notes": ["Our DFT code projects the states on free atoms' orbitals, made orthogonal by Löwdin's method, and our own script averages over energy, so counts and shares are approximate.", "A shell's centre is the mean energy of the middle 80% of its filled states, over all its element's atoms, and its marks are the means around their 10% and 90% points. Its count includes its share of the bonds, so a formally empty shell has one too.", "Energies are from the valence-band top, and states are counted down to −12 eV. A shell may have gaps between its marks, so its centre is a mean and needn't be a level. Weight in a distant band can pull a mark far out, and the centre too.", "The shares of the highest filled and the lowest empty state are means over any states that are degenerate with them. Those within 0.3 eV can differ, since a flatter band nearby can outweigh that state.", "The rest of the states lies in shells that aren't named, such as most elements' outer s, or in no orbital, as between the atoms.", "The remaining notes are on the crystal's structure and ground state.", "In a crystal of molecules, the gap in r²SCAN+rVV10 was typically 35 to 45% narrower than by G₀W₀ in our tests."], "caution": "Some of these results are doubtful; see the notes after them.", "structure": {"cell": {"a": 7.897, "b": 6.011, "c": 13.617, "beta": 90.11}, "sites": [["C", "2a", 0.0295, -0.0013, 0.0876], ["C", "2a", 0.0363, 0.0969, 0.6967], ["C", "2a", 0.086, 0.4562, 0.3621], ["C", "2a", 0.0949, 0.1611, 0.2316], ["C", "2a", 0.1161, 0.5701, 0.869], ["C", "2a", 0.1376, 0.5328, 0.4538], ["C", "2a", 0.1564, 0.2598, 0.3223], ["C", "2a", 0.165, 0.0558, 0.1524], ["C", "2a", 0.2117, 1, 0.7043], ["C", "2a", 0.2613, 0.4163, 0.5058], ["C", "2a", 0.2896, 0.1561, 0.3738], ["C", "2a", 0.298, 0.5545, 0.8945], ["C", "2a", 0.3398, 0.2317, 0.4657], ["C", "2a", 0.3947, 0.774, 0.9098], ["C", "2a", 0.4339, 0.9078, 0.8176], ["C", "2a", 0.4238, 0.5722, 0.1676], ["H", "2a", 0.0117, 0.6272, 0.2293], ["H", "2a", 0.0373, 0.9126, 0.0181], ["H", "2a", 0.0493, 0.2593, 0.6612], ["H", "2a", 0.084, 0.6841, 0.4842], ["H", "2a", 0.2977, 0.021, 0.1433], ["H", "2a", 0.2797, 0.6337, 0.6113], ["H", "2a", 0.3058, 0.4557, 0.9617], ["H", "2a", 0.3288, 0.8817, 0.9622], ["H", "2a", 0.3072, 0.4832, 0.1497], ["H", "2a", 0.3628, 0.4589, 0.8372], ["H", "2a", 0.4012, 0.6697, 0.2336], ["H", "2a", 0.4367, 0.1446, 0.5068], ["H", "2a", 0.4748, 0.9532, 0.3657], ["H", "2a", 0.4624, 0.7975, 0.7561], ["H", "2a", 0.4532, 0.6849, 0.1071], ["H", "2a", 0.5168, 0.7317, 0.9431], ["O", "2a", 0.0775, 0.6664, 0.7812], ["O", "2a", 0.2804, 0.0322, 0.7925], ["O", "2a", 0.283, 0.9045, 0.6372], ["O", "2a", 0.3111, 0.4778, 0.598], ["O", "2a", 0.3671, 0.98, 0.3316]], "relaxed_in": "r²SCAN+rVV10", "starting_structure": "a measured one from the Crystallography Open Database"}, "values": {"filled_shells": {"C 2p": {"electrons_per_atom": 2.7, "centre_eV": -5.55, "lower_mark_eV": -9.7, "upper_mark_eV": -1.6}, "H 1s": {"electrons_per_atom": 0.6, "centre_eV": -6.12, "lower_mark_eV": -10.2, "upper_mark_eV": -3.7}, "O 2p": {"electrons_per_atom": 4.5, "centre_eV": -5.35, "lower_mark_eV": -9.8, "upper_mark_eV": -2.2}}, "shares_within_0.3_eV_of_the_valence_band_top_percent": {"C 2p": 86, "O 2p": 11, "H 1s": 2, "the rest": 1}, "shares_within_0.3_eV_of_the_conduction_band_bottom_percent": {"C 2p": 80, "O 2p": 10, "H 1s": 4, "the rest": 6}, "shares_of_the_highest_filled_state_percent": {"C 2p": 85, "O 2p": 13, "H 1s": 1, "the rest": 1}, "shares_of_the_lowest_empty_state_percent": {"C 2p": 74, "O 2p": 12, "H 1s": 6, "the rest": 7}}, "ground_state": {"method": "r²SCAN+rVV10", "program": "our DFT code", "energy_above_hull_meV_per_atom": 195, "magnetic_order": "none"}, "notes_on_the_results": {"notes": ["What a shell has below the lowest energy that is counted, as in the 2s bands of N, O and F, is left out, so its count can be short. That limit may run through a band here, so the marks and centres of H 1s may depend on it."]}, "run_times": {"this_property": ["Our DFT code, r²SCAN+rVV10 single point with density of states (74 atoms, 48 k-points, 252-point k-mesh for the density of states): 2.3 min on 16 vCPUs (AMD EPYC)."]}}